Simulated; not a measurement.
{"formula": "CaNi3B2", "space_group": "P6/mmm", "property": "Bader charges", "method": {"name": "r²SCAN, with Bader's analysis of the density", "program": "our DFT code", "known_error": "In our tests on over 100 crystals, our DFT code's and VASP's mean charges of an element differed by 0.01 e in the median, and by about 0.3 e at most, in perchlorates, where our DFT code's match a calculation with all the electrons."}, "notes": ["A Bader charge is not an oxidation state: in a salt it's usually smaller, and in an alloy it also counts how the atoms share the space.", "Our own script averages the atoms' charges, and gives any maximum of the density on a bond between two like atoms of a non-metal or metalloid to those atoms.", "Electrons between the atoms, as in an electride, count as an atom's unless the density has a maximum there."], "caution": "The crystal's structure or ground state is in some doubt; see the notes after the results.", "values": {"mean_charges_e": {"Ca": 1.33, "Ni": -0.18, "B": -0.4}, "mean_basin_volumes_Å3": {"Ca": 11.5, "Ni": 12.0, "B": 9.0}}, "structure": {"cell": {"a": 4.998, "c": 3.027}, "sites": [["Ca", "1a", 0, 0, 0], ["Ni", "3g", 0.5, 0, 0.5], ["B", "2c", "1/3", "2/3", 0]], "relaxed_in": "r²SCAN", "starting_structure": "a calculated one from the Alexandria database"}, "ground_state": {"method": "r²SCAN", "program": "our DFT code", "energy_above_hull_meV_per_atom": 30, "magnetic_order": "none"}, "notes_on_the_results": {"notes": ["The remaining notes are on the crystal's structure and ground state.", "Another structure of this formula, one built by analogy with a form of MgNi₃B₂, in space group P6_422, lies 9 meV per atom below the crystal."]}, "run_times": {"this_property": ["Our DFT code, r²SCAN single point with Bader charges (6 atoms, 1,700 k-points): 17 s on 4 vCPUs (AMD EPYC)."]}}